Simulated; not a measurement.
{"formula": "HfMnSb2", "space_group": "P-3m1", "property": "plasma frequency and Fermi velocity", "method": {"name": "r²SCAN", "program": "The DFT code and BoltzTraP2 26.3.1", "known_error": "In our tests on 28 metals, its plasma frequencies missed the measured ones by 13% in the median and were mostly too high, most of all in the magnets Fe and FeSn, at 1.7 and 2.6 times the measured."}, "notes": ["BoltzTraP2 interpolated the bands from 264 irreducible k-points. The sums over the Fermi surface are at 300 K, without spin–orbit coupling. The plasma frequency is Drude's, unscreened. All electrons are taken to have one mean free path λ, which isn't calculated. Correlations that make electrons heavier are left out.", "These are the figures of the magnetic order that is given, and can change much with that order.", "The remaining notes are on the crystal's structure and ground state.", "r²SCAN can give a metal moments that are too large, or that the real one lacks, and can choose the wrong order."], "values": {"plasma_frequency_eV": 4.41, "rms_fermi_velocity_1e5_m_per_s": 6.79, "resistivity_times_mean_free_path_1e-16_ohm_m2": 18.1, "lowest_plasma_frequency_eV": 4.32, "highest_plasma_frequency_eV": 4.45, "resistivity_times_mean_free_path_along_best_axis_1e-16_ohm_m2": 17.6, "resistivity_times_mean_free_path_along_worst_axis_1e-16_ohm_m2": 19.2, "spin_polarisation_of_current_percent": 30}, "structure": {"cell": {"a": 4.076, "c": 6.514}, "sites": [["Hf", "1a", 0, 0, 0], ["Mn", "1b", 0, 0, 0.5], ["Sb", "2d", "1/3", "2/3", 0.2636]], "relaxed_in": "r²SCAN", "starting_structure": "a calculated one from the Materials Cloud three-dimensional crystals database, as copied in the data set Massive Atomic Diversity"}, "ground_state": {"method": "r²SCAN", "program": "dft", "energy_above_hull_meV_per_atom": 0, "magnetic_order": "ferromagnetic"}, "notes_on_the_results": {"notes": ["The plasma frequency is 4.45 eV in the ab plane and 4.32 along c, with a root mean square of 4.41.", "The resistivity times λ is 17.6 × 10⁻¹⁶ Ω m² in the ab plane and 19.2 along c, with a harmonic mean of 18.1.", "The mean plasma frequency is 3.55 eV for the majority spin and 2.61 eV for the minority spin, which add in squares. In these sums the two spins have 0.17 and 0.21 states per eV and atom, with root-mean-square velocities of 8.14 and 5.43 × 10⁵ m/s. With one relaxation time, the current's spin polarisation is 30%, in favour of the majority spin."]}, "run_times": {"this_property": ["r²SCAN single point with band energies, 3 runs (4 atoms, 3,072 k-points, spin-polarised): from 26 s (bands at 320 k-points) to 29 s (bands at 101 k-points) on 16 vCPUs (AMD EPYC), summing to 82 s.", "BoltzTraP2, band interpolation and Boltzmann transport, 2 runs (4 atoms): 11 s (6 bands, 101 irreducible k-points) and 11 s (7 bands, 264 irreducible k-points) on 4 vCPUs (AMD EPYC).", "Together these used 23 vCPU-minutes."]}}